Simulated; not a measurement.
{"material": "amorphous SiO₂/largely crystalline HfO₂ with an oxide layer of 75% Sm and 25% Al", "family": "dipole layers between amorphous silica and largely crystalline hafnia", "design": {"dopant": "Sm", "codopant": "Al", "share": 25}, "added_cations_1e14_per_cm2": {"Al": 1.81, "Sm": 5.44}, "method": "Learned potentials made this structure. NEP89 quenched the two films, and PET-MAD relaxed them, and then, with every mass set to 25 u, melted the middle of the stack at 5000 K, held it at 3200 K for 4.5 ps, cooled it to 1400 K in 9 ps and then to 100 K, and relaxed it. r²SCAN in our DFT code at 500 eV (PAW, Γ point, dipole correction) then relaxed it for up to 12 steps, towards 0.12 eV/Å. Atoms tagged 0 stayed where the potentials put them, and those tagged 2 moved as one body. The undoped stacks' and crystalline oxides' values were calculated beforehand in our DFT code, with the same PAW files. A threshold shift is the vacuum step of a blank, which is the same stack with a layer of HfO₂, less this stack's. The learned potential is poor for open 4f shells, so it melted Y in place of Sm, and only the DFT relaxation tells the two apart. There Sm is trivalent, with its 4f electrons held in the core, so their levels are left out of the gap.", "check_against_measurements": "This method missed its check: for six elements, differences between mean shifts were 0.32 V off, where 0.25 was allowed and predicting no change gives 0.44. That supports a large change's direction, and not its size. The other quantities are unchecked. Measured with Al alone, in other stacks: +40 mV for each 10¹⁴/cm² (Suarez-Segovia et al., IEEE Electron Device Letters), and +0.12 V for 0.56 nm of its oxide (Zheng et al., IEEE Transactions on Electron Devices, 2022). No measured shift was compared for Sm.", "limits": "There is no silicon channel, gate metal or fixed charge, and the layer was put at the interface by hand. The potentials have no explicit long-range electrostatics. PET-MAD's energies favour large dipoles more than r²SCAN's do, so it probably exaggerates differences between layers. The slab's free faces can set its gap. The melt's height is fixed by an assumed volume for each oxide, which the added thickness mostly repeats.", "note": "This is one small glass. Its step scatters from glass to glass by 0.6 to 1.2 V, depending on the layer, so only the mean of many is a prediction. A state's shares are as our DFT code divides it among the atoms, and another division would give other shares.", "caution": "Some of these results are doubtful; see the notes after them.", "zero_of_the_shifts": "The blank only adds HfO₂ to HfO₂, which should shift nothing, yet its vacuum step lies 0.26 ± 0.05 V from that of the stack with no layer, for an unknown cause. So the zero of these shifts is unsure by about that much, and those from the blank were mostly more negative than the measured ones.", "threshold_shift_of_all_cells_V": {"mean": -0.41, "standard_error": 0.08, "cells": 128, "mean_from_the_stack_with_no_layer": -0.145}, "r2SCAN": {"vacuum_step_hafnia_less_silica_eV": -1.182, "slab_gap_eV": 4.283, "highest_filled_state_shares": {"O": 0.93, "Si": 0.0, "Hf": 0.05, "Sm": 0.01, "Al": 0.0}, "lowest_empty_state_shares": {"O": 0.39, "Si": 0.0, "Hf": 0.61, "Sm": 0.0, "Al": 0.0}, "threshold_shift_V": -0.206, "largest_force_left_eV_per_angstrom": 0.62, "dopants": {"Al": {"effective_coordination_number": 3.91, "oxygen_bond_angstrom": 1.782, "share_of_its_oxygens_on_Si": 0.5, "share_of_its_oxygens_on_Hf": 0.38}, "Sm": {"effective_coordination_number": 5.59, "oxygen_bond_angstrom": 2.326, "share_of_its_oxygens_on_Si": 0.43, "share_of_its_oxygens_on_Hf": 0.61}}, "Si_O_Si_bridges": 38, "oxygens_on_one_Si": 20, "O_O_bonds": 0}, "structure_from_the_learned_potentials": {"cell_angstrom": [10.5, 10.5, 29.0], "elements": "O O O Si O O Si Si O O O O O O Si O O Si Si O O O Si O O Si Si Si Si O O O Si Si O O O O O O O O O Si O Si O O O O O O Si Si Si O Si O Si O Si O O Si O Si Si O O O O O O O Hf O O O Hf O O O Hf O O O O Hf Hf Hf O Hf Hf Hf O Hf Hf O Hf O Hf Hf O O O Hf Hf O O O O O Hf O O O Hf O O O Hf Hf O Hf O Hf Hf O O O O O O O O O Hf O O O O O O O O Sm O Sm Al O Sm O O O Sm O Sm O O O O O Al Sm", "tags": "00101011101100111000011000001111010101111000110011001100011111110000110021212221121112122211212111211121221221111212221222212111111222112222121211111111111111111111", "positions_angstrom": [[1.993, 1.491, 8.81], [4.124, 2.274, 7.413], [1.415, 10.232, 11.967], [9.264, 4.665, 5.888], [8.641, 8.814, 9.855], [5.684, 2.677, 5.381], [4.758, 10.166, 9.49], [3.724, 4.104, 11.14], [5.998, 9.334, 10.102], [8.797, 4.752, 7.443], [2.931, 8.11, 12.049], [0.65, 5.759, 9.58], [2.145, 7.383, 7.873], [10.11, 0.345, 8.565], [6.269, 5.546, 10.477], [1.225, 2.817, 14.48], [3.392, 3.539, 9.661], [0.971, 0.713, 7.802], [4.201, 2.12, 5.807], [4.209, 0.537, 5.445], [8.827, 8.846, 5.898], [5.093, 1.181, 10.065], [8.738, 10.237, 9.122], [0.707, 1.694, 6.52], [6.186, 9.282, 5.878], [2.077, 8.446, 6.64], [9.853, 7.606, 6.208], [4.667, 9.713, 6.266], [5.518, 1.736, 11.546], [3.725, 9.909, 18.004], [8.295, 0.789, 10.277], [6.687, 4.515, 9.282], [0.854, 7.152, 8.838], [8.427, 2.27, 10.829], [7.365, 2.613, 7.512], [4.709, 5.372, 10.837], [4.688, 10.034, 7.854], [1.099, 8.302, 10.036], [3.244, 9.514, 14.326], [9.394, 3.936, 15.265], [4.512, 2.941, 11.962], [10.065, 7.369, 7.834], [2.804, 2.816, 5.234], [7.881, 3.848, 8.43], [5.666, 0.652, 12.691], [9.288, 9.732, 16.366], [1.689, 9.894, 7.245], [1.978, 3.761, 7.511], [9.437, 2.736, 11.988], [2.372, 4.426, 11.889], [3.549, 8.567, 5.965], [7.71, 10.076, 7.901], [1.151, 8.11, 17.646], [0.338, 4.211, 14.539], [2.926, 2.761, 8.38], [8.186, 3.61, 5.215], [1.425, 3.113, 6.126], [3.328, 9.72, 10.072], [7.223, 8.376, 10.524], [8.006, 8.873, 15.761], [2.132, 9.122, 11.026], [5.193, 0.176, 16.072], [6.964, 2.622, 11.472], [3.684, 8.147, 13.48], [9.304, 6.249, 5.472], [7.235, 2.443, 5.89], [7.643, 9.903, 6.291], [7.726, 0.898, 5.599], [8.89, 3.284, 9.609], [10.289, 4.893, 13.174], [0.268, 4.088, 5.555], [0.856, 7.983, 5.657], [8.186, 4.77, 23.732], [6.506, 6.794, 18.439], [1.642, 3.018, 23.356], [6.867, 1.224, 19.892], [8.184, 1.271, 23.728], [0.171, 10.019, 21.971], [9.557, 8.268, 22.257], [8.963, 6.168, 17.802], [1.266, 6.459, 17.813], [0.169, 3.02, 21.969], [10.453, 4.789, 18.336], [3.826, 4.504, 16.109], [8.734, 0.144, 17.599], [2.894, 10.026, 21.773], [6.436, 9.494, 18.769], [1.643, 10.019, 23.358], [1.643, 6.517, 23.352], [6.894, 6.518, 23.36], [5.483, 7.682, 16.309], [2.543, 2.907, 19.605], [4.309, 8.27, 22.254], [2.634, 10.166, 19.74], [2.937, 8.27, 23.724], [8.232, 10.198, 19.573], [8.047, 6.383, 19.644], [10.27, 8.62, 17.074], [6.89, 3.018, 23.357], [1.455, 4.757, 19.798], [2.702, 6.358, 19.699], [7.949, 2.886, 19.681], [0.494, 1.269, 23.784], [4.005, 8.154, 20.087], [2.937, 4.768, 23.722], [9.557, 1.269, 22.257], [2.505, 2.984, 16.265], [5.746, 8.272, 23.785], [5.419, 3.017, 21.966], [8.916, 8.264, 20.045], [4.013, 1.23, 20.142], [6.589, 2.728, 17.885], [2.841, 6.245, 16.08], [2.896, 6.52, 21.768], [9.41, 4.834, 20.094], [5.421, 6.52, 21.97], [4.304, 1.268, 22.257], [0.496, 4.771, 23.782], [7.335, 2.223, 14.743], [8.145, 10.019, 21.773], [6.892, 10.019, 23.357], [9.555, 4.769, 22.257], [8.187, 8.269, 23.73], [5.066, 8.209, 18.233], [0.496, 8.266, 23.783], [7.325, 6.902, 16.298], [7.86, 3.189, 16.421], [10.052, 10.48, 15.156], [7.527, 8.271, 12.093], [7.529, 6.299, 14.387], [3.801, 2.742, 18.01], [8.143, 6.519, 21.774], [0.171, 6.518, 21.963], [5.745, 4.768, 23.781], [3.82, 6.445, 18.008], [9.143, 3.256, 18.012], [4.308, 4.768, 22.252], [5.743, 1.268, 23.783], [2.89, 3.014, 21.769], [2.936, 1.27, 23.732], [1.32, 3.344, 17.761], [8.141, 3.022, 21.773], [1.516, 1.212, 19.532], [5.423, 10.02, 21.964], [9.342, 1.312, 20.183], [6.571, 0.044, 14.498], [3.984, 4.789, 20.065], [1.312, 0.495, 14.001], [6.738, 7.051, 13.034], [5.296, 7.995, 13.397], [5.312, 4.628, 18.137], [2.35, 8.385, 16.558], [2.523, 0.993, 15.894], [3.161, 6.858, 14.31], [0.448, 4.393, 11.123], [6.852, 4.871, 16.434], [8.054, 4.03, 13.362], [6.732, 6.959, 9.891], [6.976, 5.494, 11.978], [1.258, 5.055, 15.587], [6.877, 4.626, 19.755], [1.494, 8.518, 19.181], [3.504, 10.018, 16.084], [5.363, 0.996, 18.316]]}, "structure_after_r2SCAN": {"cell_angstrom": [10.5, 10.5, 29.0], "elements": "O O O Si O O Si Si O O O O O O Si O O Si Si O O O Si O O Si Si Si Si O O O Si Si O O O O O O O O O Si O Si O O O O O O Si Si Si O Si O Si O Si O O Si O Si Si O O O O O O O Hf O O O Hf O O O Hf O O O O Hf Hf Hf O Hf Hf Hf O Hf Hf O Hf O Hf Hf O O O Hf Hf O O O O O Hf O O O Hf O O O Hf Hf O Hf O Hf Hf O O O O O O O O O Hf O O O O O O O O Sm O Sm Al O Sm O O O Sm O Sm O O O O O Al Sm", "tags": "00101011101100111000011000001111010101111000110011001100011111110000110021212221121112122211212111211121221221111212221222212111111222112222121211111111111111111111", "positions_angstrom": [[1.993, 1.491, 8.81], [4.124, 2.274, 7.413], [1.402, 10.077, 11.906], [9.264, 4.665, 5.888], [8.628, 8.783, 9.875], [5.684, 2.677, 5.381], [4.752, 10.168, 9.475], [3.713, 4.084, 11.16], [6.0, 9.362, 10.118], [8.797, 4.752, 7.443], [2.928, 7.893, 11.812], [0.659, 5.769, 9.595], [2.145, 7.383, 7.873], [10.11, 0.345, 8.565], [6.234, 5.526, 10.398], [1.064, 2.339, 14.36], [3.353, 3.521, 9.686], [0.971, 0.713, 7.802], [4.201, 2.12, 5.807], [4.209, 0.537, 5.445], [8.827, 8.846, 5.898], [5.043, 1.198, 10.007], [8.746, 10.197, 9.114], [0.707, 1.694, 6.52], [6.186, 9.282, 5.878], [2.077, 8.446, 6.64], [9.853, 7.606, 6.208], [4.667, 9.713, 6.266], [5.466, 1.694, 11.507], [3.5, 9.16, 17.676], [8.244, 0.731, 10.247], [6.644, 4.532, 9.189], [0.854, 7.152, 8.838], [8.388, 2.2, 10.816], [7.365, 2.613, 7.512], [4.684, 5.355, 10.813], [4.688, 10.034, 7.854], [1.04, 8.341, 9.956], [3.006, 8.904, 14.232], [9.458, 3.535, 15.423], [4.516, 2.926, 11.969], [10.065, 7.369, 7.834], [2.804, 2.816, 5.234], [7.881, 3.848, 8.43], [5.549, 0.526, 12.57], [9.006, 8.963, 16.27], [1.689, 9.894, 7.245], [1.978, 3.761, 7.511], [9.418, 2.548, 11.97], [2.373, 4.374, 11.937], [3.549, 8.567, 5.965], [7.71, 10.076, 7.901], [0.944, 7.267, 17.436], [0.325, 3.812, 14.559], [2.926, 2.761, 8.38], [8.186, 3.61, 5.215], [1.425, 3.113, 6.126], [3.33, 9.692, 10.034], [7.195, 8.368, 10.528], [7.729, 8.055, 15.797], [2.143, 9.034, 10.936], [5.167, -0.474, 15.769], [6.921, 2.545, 11.446], [3.634, 7.738, 13.252], [9.304, 6.249, 5.472], [7.235, 2.443, 5.89], [7.643, 9.903, 6.291], [7.726, 0.898, 5.599], [8.839, 3.261, 9.626], [10.218, 4.628, 13.296], [0.268, 4.088, 5.555], [0.856, 7.983, 5.657], [7.906, 3.97, 23.568], [6.241, 6.05, 18.268], [1.362, 2.217, 23.192], [6.64, 0.469, 19.732], [7.904, 0.471, 23.563], [-0.11, 9.218, 21.806], [9.277, 7.468, 22.093], [8.651, 5.377, 17.635], [0.837, 5.71, 17.985], [-0.112, 2.22, 21.804], [10.248, 3.996, 18.208], [3.936, 3.791, 15.828], [8.494, -0.66, 17.531], [2.613, 9.225, 21.608], [6.138, 8.672, 18.669], [1.363, 9.218, 23.194], [1.363, 5.717, 23.188], [6.613, 5.718, 23.196], [5.094, 6.697, 16.122], [2.344, 2.153, 19.412], [4.029, 7.47, 22.09], [2.419, 9.435, 19.537], [2.657, 7.47, 23.56], [7.96, 9.385, 19.457], [7.793, 5.591, 19.495], [10.141, 7.91, 16.782], [6.61, 2.218, 23.192], [1.191, 3.891, 19.733], [2.372, 5.535, 19.535], [7.771, 2.094, 19.511], [0.214, 0.469, 23.62], [3.743, 7.39, 19.906], [2.657, 3.968, 23.558], [9.276, 0.468, 22.092], [2.445, 2.468, 16.064], [5.466, 7.472, 23.62], [5.139, 2.217, 21.802], [8.672, 7.461, 19.895], [3.788, 0.456, 19.95], [6.52, 2.03, 17.667], [3.235, 5.698, 15.666], [2.615, 5.72, 21.604], [9.159, 4.064, 19.943], [5.141, 5.72, 21.806], [4.024, 0.468, 22.092], [0.216, 3.971, 23.618], [7.477, 1.649, 14.526], [7.864, 9.219, 21.609], [6.612, 9.218, 23.192], [9.275, 3.969, 22.093], [7.907, 7.468, 23.566], [4.729, 7.428, 18.111], [0.216, 7.466, 23.619], [7.136, 6.134, 16.241], [7.858, 2.467, 16.26], [9.515, 9.82, 14.993], [7.472, 8.232, 12.13], [7.399, 5.946, 14.247], [3.636, 2.046, 17.82], [7.863, 5.718, 21.61], [-0.109, 5.718, 21.798], [5.465, 3.968, 23.617], [3.513, 5.646, 17.882], [9.048, 2.392, 17.913], [4.028, 3.968, 22.088], [5.463, 0.468, 23.619], [2.61, 2.214, 21.605], [2.656, 0.47, 23.568], [1.215, 2.712, 17.558], [7.861, 2.222, 21.608], [1.304, 0.464, 19.274], [5.143, 9.219, 21.8], [9.1, 0.491, 20.035], [6.67, -0.483, 14.129], [3.714, 3.984, 19.906], [0.96, 0.009, 13.982], [6.723, 6.839, 12.926], [5.27, 7.802, 13.266], [5.115, 3.882, 17.968], [2.153, 7.354, 16.349], [2.432, 0.469, 15.71], [3.303, 6.273, 13.83], [0.414, 4.294, 11.14], [6.82, 4.119, 15.992], [7.92, 3.824, 13.454], [6.664, 6.978, 9.877], [7.019, 5.394, 11.831], [1.461, 4.529, 15.472], [6.666, 3.846, 19.624], [1.299, 7.879, 18.911], [3.479, 9.548, 15.823], [5.213, 0.267, 18.058]]}, "notes_on_the_results": {"known_limit": "Where our DFT code holds a lanthanide's 4f shell in the core, it uses pslibrary's PAW files with an added f projector. That projector was set by agreement with VASP, so a repeat in VASP isn't wholly independent. "}, "run_times": ["melt and quench of 2 cells with the learned potential PET-MAD, 64 runs (164 atoms): 2,030 to 4,439 s each on 4 vCPUs (AMD EPYC, Intel Xeon).", "r²SCAN relaxation in our DFT code, 128 runs (164 atoms): 111 to 1,265 s each on 16 vCPUs (AMD EPYC, Intel Xeon).", "HSE06 single point in our DFT code, 4 runs (164 atoms): 467 to 897 s each on 16 vCPUs (AMD EPYC, Intel Xeon)."]}